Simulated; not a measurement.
{"formula": "Mg7Si8O22F2", "space_group": "Pnnm", "property": "band gap under pressure", "method": {"name": "r²SCAN, from cells of slightly less and more volume with the shape and atoms relaxed, at 0 K", "program": "dft", "known_error": "In our tests of r²SCAN on nine mostly stiff crystals without moments, the gap's dE/d ln V was on average 1.0 eV from the measured one and its dE/dP 7 meV per GPa, though a soft crystal's error per GPa can be many times that."}, "notes": ["The remaining notes are on the crystal's structure and ground state.", "The gap in r²SCAN is typically 20 to 30% too narrow, by our tests."], "structure": {"cell": {"a": 5.303, "b": 9.352, "c": 17.848}, "sites": [["Mg", "2a", 0, 0, 0], ["Mg", "4e", 0, 0, 0.1773], ["Mg", "4f", 0, 0.5, 0.2408], ["Mg", "4f", 0, 0.5, 0.4117], ["Si", "8h", 0.1723, 0.2062, 0.3287], ["Si", "8h", 0.1754, 0.2862, 0.0845], ["O", "4g", 0.1453, 0.3453, 0], ["O", "8h", 0.0556, 0.65, 0.1352], ["O", "8h", 0.0639, 0.8448, 0.3803], ["O", "8h", 0.1672, 0.1131, 0.0853], ["O", "8h", 0.1702, 0.3802, 0.3259], ["O", "8h", 0.1824, 0.1218, 0.2511], ["F", "4g", 0.3357, 0.8963, 0]], "relaxed_in": "r²SCAN", "starting_structure": "a calculated one from the Alexandria database"}, "values": {"gap_slope_with_pressure_meV_per_GPa": 47.7, "gap_slope_with_log_volume_eV": -4.32, "least_direct_gap_slope_with_log_volume_eV": -4.32, "hydrostatic_bulk_modulus_GPa": 90.5}, "ground_state": {"method": "r²SCAN", "program": "dft", "energy_above_hull_meV_per_atom": 0, "band_gap_eV": 5.81, "magnetic_order": "none"}, "notes_on_the_results": {"notes": ["With 2% less and more volume (steps of 0.02 in ln V), and the shape and atoms relaxed, the pressure changes by +1.93 and −1.69 GPa, which is a bulk modulus of 90.5 GPa. Each 1% of volume changes a by 0.21%, b by 0.53% and c by 0.26%.", "The r²SCAN gap changes by +88 meV when squeezed and by −85 meV when stretched, so dE/d ln V is −4.32 eV and dE/dP is 47.7 meV per GPa.", "The gap stays direct, so the least direct gap has nearly the same slope."]}, "run_times": {"this_property": ["r²SCAN relaxation in a fixed cell, 6 runs (78 atoms, 60 k-points): from 74 s to 2.3 min (both of those: 5 steps) on 16 vCPUs (Intel Xeon), summing to 9.6 min.", "r²SCAN single point with band energies, 3 runs (78 atoms, 12 k-points): from 24 s (bands at 24 k-points) to 71 s (bands at 48 k-points) on 16 vCPUs (Intel Xeon), summing to 2.4 min.", "Together these used 3.2 vCPU-hours."]}}